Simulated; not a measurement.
{"formula": "Tl2MnBrCl3", "space_group": "Immm", "property": "relaxed structure and formation energy", "method": {"name": "r²SCAN+U+rVV10 (U = 1.7 eV on Mn)", "program": "our DFT code", "known_error": "On oxides and halides with a U in our tests, it missed measured formation enthalpies by 0.03 eV per atom and volumes by 2% on average. Its competing phases and elements may have used any of our builds. Put on one zero, their energies agreed within 0.13 meV per atom in nine of ten, but about one magnetic run in fifty ended in another state."}, "notes": ["A learned potential took the relaxation's first steps, and DFT finished it. No distortion of lower symmetry was looked for, except any that an order of spins or orbitals brings, so the crystal may be unstable against one.", "The values with spin–orbit coupling rest on a further run, with no atom moved and the spins started along c. All the others leave it out. In our tests on six compounds, our DFT code and VASP differed by 0.01 eV per atom on average in the coupling's effect on the formation energy.", "The hull is built from a list of measured and predicted phases of these elements, in the same method. Most of those were relaxed by a learned potential and then loosely by DFT, which in a few left the potential's cell as it was.", "The energies of the metals with a U, and of O₂, F₂ and Cl₂, each have a shift that is fitted to measured formation enthalpies.", "A label such as Cl1 counts that element's sites, in the structure's order.", "The formation energy is relative to hcp Tl, Mn's fitted energy, solid Br₂ and Cl₂'s fitted energy.", "Our list of phases has no other structure of this formula, so none was compared.", "Its gap is called direct or indirect in the zone of the magnetic cell, which is twice as large as the crystal's primitive cell and folds its bands.", "In our tests on five chlorides and bromides, the gap in r²SCAN with a U was up to 1.5 eV too narrow.", "With spin–orbit coupling a gap in r²SCAN+U+rVV10 is usually too narrow, so it needn't be nearer the real one than the gap without.", "r²SCAN+U+rVV10 can choose the wrong magnetic order, or give one to a crystal that really has none."], "values": {"formation_energy_eV_per_atom": -1.266, "energy_above_hull_meV_per_atom": 64, "band_gap_eV": 3.54, "gap_is_direct": false, "least_direct_gap_eV": 3.65, "density_g_per_cm3": 5.28, "volume_Å3_per_atom": 29.22, "magnetic_order": "antiferromagnetic", "kind_of_order_is_decided_in_this_method": true, "net_moment_μB_per_formula_unit": 0.0, "formation_energy_with_spin_orbit_eV_per_atom": -1.211, "band_gap_with_spin_orbit_eV": 3.25, "dimensions_of_bonding": 3, "is_polar": false, "nearest_neighbours_Å": {"Mn–Cl": 2.48, "Mn–Br": 2.62, "Tl–Cl": 3.07}, "neighbours": {"Tl": "7 Cl (1 at 3.07, 2 at 3.46 and 4 at 3.62 Å) and 2 Br at 3.36 Å", "Mn": "4 Cl (2 at 2.48 and 2 at 2.51 Å) and 2 Br at 2.62 Å [MnCl₄Br₂ octahedron]", "Br": "2 Mn at 2.62 Å (180° apart) and 4 Tl at 3.36 Å", "Cl1": "2 Mn at 2.48 Å (180° apart) and 4 Tl at 3.46 Å", "Cl2": "1 Mn at 2.51 Å and 5 Tl (1 at 3.07 and 4 at 3.62 Å)"}, "lowest_mixture_of_other_formulas": [{"formula": "TlMnCl3", "space_group": "Pnma", "share_of_atoms": 0.714, "formation_energy_eV_per_atom": -1.48, "structure_is_from": "the Materials Project"}, {"formula": "TlBr", "space_group": "Pm-3m", "share_of_atoms": 0.286, "formation_energy_eV_per_atom": -0.954, "structure_is_from": "the Materials Project"}], "energy_above_that_mixture_meV_per_atom": 64}, "structure": {"cell": {"a": 4.968, "b": 5.244, "c": 15.7}, "sites": [["Tl", "4i", 0, 0, 0.3558], ["Mn", "2a", 0, 0, 0], ["Br", "2d", 0.5, 0, 0.5], ["Cl", "2b", 0, 0.5, 0.5], ["Cl", "4i", 0, 0, 0.1601]], "relaxed_in": "r²SCAN+U+rVV10 (U = 1.7 eV on Mn)", "before_relaxation": {"source": "a calculated one from the Alexandria database", "space_group": "Immm", "cell": {"a": 5.067, "b": 5.376, "c": 15.829}, "sites": [["Tl", "4i", 0, 0, 0.3562], ["Mn", "2a", 0, 0, 0], ["Br", "2d", 0.5, 0, 0.5], ["Cl", "2b", 0, 0.5, 0.5], ["Cl", "4i", 0, 0, 0.1575]]}}, "notes_on_the_results": {"notes": ["Through its 2 Br and 7 Cl, Tl shares faces with 5 Tl and 4 Mn, edges with 4 Tl, and corners with 8 Tl and 1 Mn. Through its 2 Br and 4 Cl, Mn shares faces with 8 Tl, and corners with 2 Tl and 4 Mn (Mn–Cl/Br–Mn 180°).", "Occupations of the d shells' natural orbitals, out of 1 for each spin, with U = 1.7 eV on Mn: Mn, majority 1.00 × 3, 0.99 × 2 and minority 0.11 × 2, 0.03 × 3."]}, "run_times": {"relaxation_and_ground_state": ["The learned potential PET-OMat, first guess at the structure, which DFT may not use (7 atoms): 9 s on 4 vCPUs (Intel Xeon).", "Our DFT code, r²SCAN+U+rVV10 single point, 5 runs (spin-polarised): from 6 s (7 atoms, 32 k-points, light settings) to 15 s (14 atoms, 16 k-points, light settings) on 4 vCPUs (Intel Xeon), summing to 51 s.", "Our DFT code, r²SCAN+U+rVV10 single point, 2 runs (14 atoms, 32 k-points, spin-polarised, light settings): 5 to 6 s each on 16 vCPUs (Intel Xeon).", "Our DFT code, r²SCAN+U+rVV10 relaxation, 3 runs (spin-polarised): from 9 s (7 atoms, 200 k-points, 2 steps) to 15 s (14 atoms, 90 k-points, 4 steps) on 16 vCPUs (Intel Xeon), summing to 36 s.", "Our DFT code, r²SCAN+U+rVV10 single point with band energies, 5 runs (14 atoms, spin-polarised): from 8 s (3×3×3 k-mesh, bands at 10 k-points) to 24 s (90 k-points, bands at 82 k-points) on 16 vCPUs (Intel Xeon), summing to 82 s.", "Our DFT code, r²SCAN+U+rVV10+SOC single point with band energies, 2 runs (14 atoms, 3×3×3 k-mesh): 24 s (bands at 10 k-points) and 42 s (with a search for the band edges over many further k-points) on 16 vCPUs (Intel Xeon).", "Together these used 56 vCPU-minutes."]}}